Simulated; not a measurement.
{"formula": "Gd5C6Cl3", "space_group": "C2/m", "property": "relaxed structure and formation energy", "method": {"name": "r²SCAN", "program": "dft", "known_error": "On compounds other than oxides and halides in our tests, it missed measured formation enthalpies by 0.06 eV per atom and volumes by 1.6% on average. Its competing phases and elements may have used any of our builds. Put on one zero, their energies agreed within 0.13 meV per atom in nine of ten, but about one magnetic run in fifty ended in another state."}, "notes": ["A learned potential took the relaxation's first steps, and DFT finished it. No distortion of lower symmetry was looked for, except any that an order of spins or orbitals brings, so the crystal may be unstable against one.", "The hull is built from a list of measured and predicted phases of these elements, in the same method. Most of those were relaxed by a learned potential and then loosely by DFT, which in a few left the potential's cell as it was.", "The states at the Fermi level are averaged over about 0.1 eV.", "A label such as Gd1 counts that element's sites, in the structure's order.", "Our list of phases has no other structure of this formula, so none was compared.", "r²SCAN can choose the wrong magnetic order in a metal."], "caution": "Some of these results are doubtful; see the notes after them.", "values": {"formation_energy_eV_per_atom": -1.093, "energy_above_hull_meV_per_atom": 0, "cohesive_energy_eV_per_atom": 6.07, "band_gap_eV": 0.0, "states_at_fermi_level_per_eV_per_atom": 0.24, "unenhanced_sommerfeld_coefficient_mJ_per_K2_per_mol_of_atoms": 0.57, "density_g_per_cm3": 6.16, "volume_Å3_per_atom": 18.58, "magnetic_order": "ferrimagnetic", "kind_of_order_is_decided_in_this_method": false, "net_moment_μB_per_formula_unit": 0.11, "dimensions_of_bonding": 3, "is_polar": false, "nearest_neighbours_Å": {"C–C": 1.31, "Gd–C": 2.29, "Gd–Cl": 2.77}, "neighbours": {"Gd1 and Gd2": "5 C at 2.40 to 2.62 Å and 3 Cl at 2.89 to 3.02 Å", "Gd3": "9 C (1 at 2.35 and 8 at 2.65 to 2.74 Å), 2 Gd at 3.58 and 3.60 Å and 1 Cl at 3.58 Å [1 more C at 3.67 Å]", "Gd4": "6 C at 2.37 to 2.68 Å and 2 Cl at 2.84 Å", "Gd5": "5 C (1 at 2.29, 2 at 2.61 and 2 at 2.69 Å) and 3 Cl (2 at 2.77 and 1 at 3.01 Å)", "C1, C2, C3, C4, C5 and C6": "1 C at 1.31 to 1.36 Å and 5 Gd at 2.29 to 2.74 Å", "Cl1": "3 Gd (2 at 2.77 and 1 at 2.93 Å)", "Cl2": "4 Gd (2 at 2.84, 1 at 3.01 and 1 at 3.02 Å)", "Cl3": "5 Gd (2 at 2.89, 2 at 2.90 and 1 at 3.58 Å)"}, "shortest_distances_of_other_pairs_Å": {"Gd–Gd": 3.32}, "lowest_mixture_of_other_formulas": [{"formula": "Gd4C5Cl2", "space_group": "C2/m", "share_of_atoms": 0.786, "formation_energy_eV_per_atom": -0.989, "structure_is_by_analogy": true}, {"formula": "GdCCl", "space_group": "C2/m", "share_of_atoms": 0.214, "formation_energy_eV_per_atom": -1.46, "structure_is_by_analogy": true}], "energy_above_that_mixture_meV_per_atom": -3}, "structure": {"cell": {"a": 21.648, "b": 3.737, "c": 15.361, "beta": 123.13}, "sites": [["Gd", "4i", 0.0053, 0, 0.1119], ["Gd", "4i", 0.0065, 0, 0.3973], ["Gd", "4i", 0.3273, 0, 0.1194], ["Gd", "4i", 0.3333, 0, 0.8914], ["Gd", "4i", 0.3368, 0, 0.3607], ["C", "4i", 0.1247, 0, 0.7274], ["C", "4i", 0.1249, 0, 0.9619], ["C", "4i", 0.1975, 0, 0.0182], ["C", "4i", 0.1969, 0, 0.7771], ["C", "4i", 0.4626, 0, 0.4713], ["C", "4i", 0.4629, 0, 0.9703], ["Cl", "4i", 0.1677, 0, 0.5096], ["Cl", "4i", 0.1715, 0, 0.2517], ["Cl", "4i", 0.4753, 0, 0.7311]], "relaxed_in": "r²SCAN", "before_relaxation": {"source": "a calculated one from the Materials Project", "space_group": "C2/m", "cell": {"a": 21.727, "b": 3.734, "c": 15.365, "beta": 123.15}, "sites": [["Gd", "4i", 0.0061, 0, 0.1137], ["Gd", "4i", 0.0073, 0, 0.3959], ["Gd", "4i", 0.3275, 0, 0.1199], ["Gd", "4i", 0.3331, 0, 0.8907], ["Gd", "4i", 0.3355, 0, 0.3604], ["C", "4i", 0.1243, 0, 0.7272], ["C", "4i", 0.1244, 0, 0.9606], ["C", "4i", 0.1971, 0, 0.0179], ["C", "4i", 0.1968, 0, 0.7768], ["C", "4i", 0.4628, 0, 0.4726], ["C", "4i", 0.4629, 0, 0.97], ["Cl", "4i", 0.169, 0, 0.5091], ["Cl", "4i", 0.172, 0, 0.2534], ["Cl", "4i", 0.47, 0, 0.7272]]}}, "notes_on_the_results": {"notes": ["Through its 5 to 9 C and 1 to 3 Cl, each Gd shares faces with 3 to 4 Gd, edges with 8 to 12 Gd, and corners with 0 to 3 Gd.", "The formation energy is relative to ferromagnetic hcp Gd, graphite and Cl₂ molecules.", "The relaxed crystal is itself among the listed phases, one from the Materials Project, and the Materials Project or the COD lists a sample in its space group.", "The magnetic order is undecided, since the lowest states are too close to rank with confidence. Its opposed Gd moments are equal, as in an antiferromagnet, and it counts as ferrimagnetic only because no symmetry relates their sites."]}, "run_times": {"relaxation_and_ground_state": ["The learned potential PET-OMat, first guess at the structure, which DFT may not use (28 atoms): 9 s on 4 vCPUs (AMD EPYC).", "r²SCAN single point, 66 runs (spin-polarised): from 21 s (28 atoms, 24 k-points) to 3.1 min (28 atoms, 320 k-points) on 16 vCPUs (AMD EPYC), summing to 55 min.", "r²SCAN relaxation, 5 runs (spin-polarised): from 65 s (28 atoms, 80 k-points, 6 steps) to 5.8 min (56 atoms, 160 k-points, 5 steps) on 16 vCPUs (AMD EPYC), summing to 12 min.", "r²SCAN single point with band energies (28 atoms, 320 k-points, bands at 131 k-points, spin-polarised): 4.6 min on 16 vCPUs (AMD EPYC).", "Together these used 19 vCPU-hours."]}}